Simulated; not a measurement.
{"material": "Pm-3n V₃Sb(100) on Pnma Ni₃B(001)", "family": "joints between two conductors", "design": {"substrate": "Ni3B", "film": "V3Sb", "fit": 1}, "method": "One abrupt interface between two stoichiometric slabs in vacuum, at 0 K, with the film strained to the substrate. Indices are on the axes of each space group's standard setting. Each crystal was relaxed beforehand in r²SCAN+rVV10 in VASP. The learned potential PET-MAD ranked its faces and endings, and with D3 chose the arrangement, and but for magnetic metals and some other magnets set the film's thinning and inner displacements and each slab's far face, which DFT holds as they are. r²SCAN+rVV10 in our DFT code (PAW, 480 eV, dipole correction) relaxed up to 6 Å on each side of the interface, and the same atoms of each slab alone, for up to three pairs of endings. The values are those of the pair with the highest work of separation less the cost of its two cuts, which is the potential's less what the bare slabs gain in DFT.", "check_against_measurements": {"summary": "The works were compared with published values for 30 pairs. The 6 pairs of solid elements, whose values rest on estimated surface energies, were 0.27 J/m² off (root mean square), but the 24 of a metal on a carbide, nitride or boride, mostly measured as liquid drops and then raised by 28% (the median by which the solid metals' calculated surface energies exceed their liquids' measured surface tensions), were 1.3 J/m² too high on average, and their differences hardly beat predicting none (1.15 against 1.26 J/m²). The work functions of 41 faces, nearly all of elements, were 0.31 eV off, and 0.11 eV too low on average. Works between other compounds, and the distance, are unchecked. About a fifth of the library was added after this comparison: most of its magnets, ordered alloys and semimetals, every crystal of over 24 atoms, and those with Pr, Nd or a noble gas.", "properties": {"work of separation": {"bar": "missed, with an error in a change of 1.18 J/m², against a bar of 0.45 and 1.44 for predicting no change", "least_change_taken_as_resolved": "1.45 J/m²"}, "contact potential": {"bar": "missed, with an error in a change of 0.41 eV, against a bar of 0.30 and 0.82 for predicting no change", "least_change_taken_as_resolved": "0.45 eV"}}}, "warnings": ["Nothing tests how far the two crystals would react in time, or whether this interface could be grown. Other faces, endings or oxygen contents can give very different values."], "caution": "Some of these results are doubtful; see the notes after them.", "substrate": {"formula": "Ni3B", "space_group": "Pnma", "lattice_lengths_A": [5.139, 6.54, 4.328], "face": "(001)", "cells_in_the_ending": 1, "outer_planes_before_relaxing": "Ni₃, B at 0.4 Å, NiB at 1.1 Å, Ni₂ at 1.3 Å", "on_the_relaxed_bare_face": "each element's outermost atom lies at a depth of 0.0 Å for Ni and 0.4 Å for B", "bare_work_function_eV": 4.84}, "film": {"formula": "V3Sb", "space_group": "Pm-3n", "lattice_lengths_A": [4.899, 4.899, 4.899], "face": "(100)", "cells_in_the_ending": 1, "outer_planes_before_relaxing": "V, V₂Sb at 1.2 Å, V at 2.4 Å", "on_the_relaxed_bare_face": "each element's outermost atom lies at a depth of 0.0 Å for V and 0.8 Å for Sb", "note": "The lattice lengths are the unstrained crystal's, and the bare levels the strained film's.", "bare_work_function_eV": 3.55}, "fit": "4 cells of V₃Sb(100) on 3 of Ni₃B(001), with [010] along [100], in 100.8 Å² and 224 atoms; the film is strained by +4.9% and +0.1% in the plane and −1.1% along its normal", "values": {"work_of_separation_J_per_m2": 4.57, "shortest_distance_across_A": 2.17, "contact_potential_eV": -1.29}, "standard_errors": {"work_of_separation_J_per_m2": 0.1, "contact_potential_eV": 0.19, "shortest_distance_across_A": 0.06}, "definitions": {"work_of_separation_J_per_m2": "The energy to part the interface into two relaxed slabs, with the film still strained.", "shortest_distance_across_A": "The shortest distance between an atom of the substrate and one of the film.", "contact_potential_eV": "The film's work function less the substrate's, on the bare faces that join.", "standard_errors": "Rough allowances for tied endings, a field in a slab, charge in r²SCAN's bands or a semimetal's gap on the k-mesh. They aren't statistical, and leave out the method's own error."}, "search": ["the learned potential PET-MAD, with D3's dispersion, relaxed 48 placings of 6 pairs of endings, and has a work of separation of 4.80 J/m² for this one", "Ni₃B ends, before relaxing and in one cell of its face, in Ni₃, B at 0.4 Å, NiB at 1.1 Å, Ni₂ at 1.3 Å", "V₃Sb ends, before relaxing and in one cell of its face, in V, V₂Sb at 1.2 Å, V at 2.4 Å"], "other_endings": ["in the same DFT with Ni₃B ending in NiB, Ni₂ at 0.4 Å, Ni₃ at 1.3 Å, B at 1.6 Å, which ranks 0.00 J/m² behind: contact potential −1.59 eV and work of separation 4.37 J/m², with a bare work function of 5.14 eV for Ni₃B and V–B nearest across (its joined cell's furthest atom, of B, moved 0.96 Å)", "in the same DFT with Ni₃B ending in B, NiB at 0.7 Å, Ni₂ at 0.9 Å, Ni₃ at 1.8 Å, which ranks 0.14 J/m² behind: contact potential −1.66 eV and work of separation 4.47 J/m², with a bare work function of 5.21 eV for Ni₃B and V–B nearest across (its joined cell's furthest atom, of B, moved 1.01 Å; less sure, for a rearranged bare slab)", "another pair of endings ties with the first, in this ranking or in the potential's alone, so its values could have come first"], "bonding": "shortest distance across 2.17 Å (V–B, the film's atom first); contacts within 1.17 times their covalent radii and 0.7 Å of both atoms' shortest: V–B 6.9 per nm² at 2.17–2.45 Å, V–Ni 37.7 per nm² at 2.31–2.96 Å, Sb–Ni 7.9 per nm² at 2.35–2.88 Å", "structure": {"cell_A": [[5.139, 0.0, 0.0], [0.0, 19.619, 0.0], [0.0, 0.0, 38.4]], "symbols": "Ni Ni Ni B B Ni Ni Ni Ni Ni Ni B B Ni Ni Ni Ni Ni Ni B B Ni Ni Ni Ni Ni Ni B B Ni Ni Ni Ni Ni Ni B B Ni Ni Ni Ni Ni Ni B B Ni Ni Ni Ni Ni Ni B B Ni Ni Ni Ni Ni Ni B B Ni Ni Ni Ni Ni Ni B B Ni Ni Ni Ni Ni Ni B B Ni Ni Ni Ni Ni Ni B B Ni Ni Ni Ni Ni Ni B B Ni Ni Ni Ni Ni Ni B B Ni Ni Ni Ni Ni Ni B B Ni Ni Ni Ni Ni Ni B B Ni Ni Ni Ni Ni Ni B B Ni Ni Ni Ni Ni Ni B B Ni Ni Ni Ni Ni Ni B B Ni Ni Ni V V Sb V V V Sb V V V Sb V V V Sb V V V Sb V V V Sb V V V Sb V V V Sb V V V Sb V V V Sb V V V Sb V V V Sb V V V Sb V V V Sb V V V Sb V V V Sb V V V Sb V V V Sb V V V Sb V V V Sb V", "substrate_atoms": 144, "positions_from_the_learned_potential_A": [[0.97, 0.43, 7.28], [0.97, 2.84, 7.28], [2.38, 4.9, 7.44], [4.58, 1.64, 7.66], [0.55, 4.9, 7.96], [2.76, 1.64, 8.38], [4.2, 6.16, 8.43], [4.2, 3.65, 8.43], [1.62, 6.14, 9.35], [1.62, 3.67, 9.35], [0.14, 1.64, 9.5], [3.16, 4.9, 9.67], [1.98, 1.64, 10.27], [4.97, 4.91, 10.55], [3.5, 0.39, 10.65], [3.5, 2.88, 10.65], [0.93, 0.4, 11.5], [0.93, 2.87, 11.5], [2.42, 4.9, 11.56], [4.54, 1.64, 11.87], [0.6, 4.9, 12.41], [2.71, 1.63, 12.71], [4.21, 6.14, 12.81], [4.21, 3.67, 12.81], [1.64, 6.14, 13.64], [1.64, 3.67, 13.64], [0.14, 1.63, 13.74], [3.17, 4.9, 14.04], [1.97, 1.66, 14.56], [5.0, 4.91, 14.88], [3.48, 0.41, 14.94], [3.5, 2.88, 14.98], [0.95, 0.41, 15.77], [0.95, 2.89, 15.83], [2.45, 4.88, 15.93], [4.54, 1.62, 16.1], [0.64, 4.83, 16.73], [2.74, 1.63, 17.02], [4.28, 6.1, 17.18], [4.21, 3.66, 17.18], [1.65, 6.11, 17.93], [1.68, 3.66, 18.16], [0.2, 1.64, 17.92], [3.17, 4.93, 18.35], [1.97, 1.72, 18.86], [4.91, 4.68, 19.38], [3.41, 0.2, 19.21], [3.67, 2.61, 19.29], [0.97, 6.97, 7.28], [0.97, 9.38, 7.28], [2.38, 11.44, 7.44], [4.58, 8.17, 7.66], [0.55, 11.44, 7.96], [2.76, 8.17, 8.38], [4.2, 12.7, 8.43], [4.2, 10.19, 8.43], [1.62, 12.68, 9.35], [1.62, 10.21, 9.35], [0.14, 8.18, 9.5], [3.16, 11.44, 9.67], [1.98, 8.17, 10.27], [4.97, 11.45, 10.55], [3.5, 6.93, 10.65], [3.5, 9.42, 10.65], [0.93, 6.94, 11.5], [0.93, 9.41, 11.5], [2.42, 11.44, 11.56], [4.54, 8.17, 11.87], [0.6, 11.44, 12.41], [2.71, 8.17, 12.71], [4.21, 12.68, 12.81], [4.21, 10.21, 12.81], [1.64, 12.68, 13.64], [1.64, 10.21, 13.64], [0.14, 8.17, 13.74], [3.17, 11.44, 14.04], [1.98, 8.18, 14.57], [5.0, 11.44, 14.88], [3.5, 6.94, 15.0], [3.5, 9.42, 15.0], [0.95, 6.94, 15.79], [0.95, 9.41, 15.79], [2.45, 11.47, 15.93], [4.56, 8.17, 16.18], [0.64, 11.53, 16.73], [2.76, 8.18, 17.06], [4.21, 12.69, 17.18], [4.28, 10.25, 17.18], [1.68, 12.69, 18.16], [1.65, 10.24, 17.93], [0.17, 8.18, 18.06], [3.17, 11.42, 18.35], [1.97, 8.18, 18.91], [4.91, 11.67, 19.37], [3.48, 6.92, 19.29], [3.48, 9.43, 19.29], [0.97, 13.51, 7.28], [0.97, 15.92, 7.28], [2.38, 17.98, 7.44], [4.58, 14.71, 7.66], [0.55, 17.98, 7.96], [2.76, 14.71, 8.38], [4.2, 19.24, 8.43], [4.2, 16.73, 8.43], [1.62, 19.22, 9.35], [1.62, 16.75, 9.35], [0.14, 14.72, 9.5], [3.16, 17.98, 9.67], [1.98, 14.71, 10.27], [4.97, 17.99, 10.55], [3.5, 13.47, 10.65], [3.5, 15.96, 10.65], [0.93, 13.48, 11.5], [0.93, 15.95, 11.5], [2.42, 17.98, 11.56], [4.54, 14.71, 11.87], [0.6, 17.98, 12.41], [2.71, 14.71, 12.71], [4.21, 19.22, 12.81], [4.21, 16.75, 12.81], [1.64, 19.22, 13.64], [1.64, 16.75, 13.64], [0.14, 14.71, 13.74], [3.17, 17.98, 14.04], [1.96, 14.69, 14.56], [5.0, 17.99, 14.85], [3.5, 13.47, 14.97], [3.48, 15.94, 14.94], [0.95, 13.46, 15.83], [0.94, 15.94, 15.77], [2.41, 17.98, 15.9], [4.54, 14.72, 16.11], [0.59, 17.98, 16.69], [2.74, 14.73, 17.03], [4.2, 19.21, 17.07], [4.2, 16.76, 17.08], [1.55, 19.23, 17.97], [1.55, 16.74, 17.97], [0.2, 14.71, 17.92], [3.11, 17.99, 18.33], [1.97, 14.63, 18.86], [5.03, 17.99, 19.09], [3.67, 13.74, 19.29], [3.4, 16.16, 19.22], [2.04, 3.26, 30.72], [4.59, 3.26, 30.72], [3.31, 0.81, 31.12], [0.75, 0.81, 29.83], [3.31, 2.06, 28.58], [3.31, 19.17, 28.59], [0.74, 3.26, 28.44], [0.74, 0.81, 27.29], [2.04, 3.26, 26.11], [4.59, 3.26, 26.11], [3.32, 0.81, 26.11], [0.73, 0.81, 24.94], [3.36, 2.1, 23.76], [3.31, 19.13, 23.76], [0.8, 3.26, 23.68], [0.57, 0.81, 22.45], [1.65, 3.15, 20.88], [4.51, 3.16, 21.4], [3.09, 0.81, 21.46], [0.51, 0.66, 20.11], [2.04, 17.97, 30.72], [4.59, 17.98, 30.72], [3.31, 15.52, 31.12], [0.75, 15.52, 29.83], [3.31, 16.78, 28.58], [3.31, 14.27, 28.59], [0.74, 17.97, 28.44], [0.74, 15.52, 27.29], [2.04, 17.98, 26.11], [4.59, 17.98, 26.11], [3.32, 15.52, 26.11], [0.73, 15.52, 24.94], [3.31, 16.82, 23.76], [3.36, 14.23, 23.76], [0.75, 17.97, 23.68], [0.57, 15.52, 22.45], [1.77, 17.97, 21.06], [4.45, 17.97, 21.34], [3.09, 15.51, 21.46], [0.51, 15.7, 20.11], [2.04, 13.07, 30.72], [4.59, 13.07, 30.72], [3.31, 10.62, 31.12], [0.75, 10.62, 29.83], [3.31, 11.87, 28.58], [3.31, 9.36, 28.59], [0.74, 13.07, 28.44], [0.74, 10.62, 27.29], [2.04, 13.07, 26.11], [4.59, 13.07, 26.11], [3.32, 10.62, 26.11], [0.74, 10.63, 24.9], [3.35, 11.89, 23.72], [3.36, 9.36, 23.68], [0.8, 13.07, 23.67], [0.7, 10.63, 22.37], [1.65, 13.18, 20.87], [4.52, 13.18, 21.4], [3.24, 10.74, 21.3], [0.75, 9.69, 20.03], [2.04, 8.16, 30.72], [4.59, 8.17, 30.72], [3.31, 5.71, 31.12], [0.75, 5.71, 29.83], [3.31, 6.97, 28.58], [3.31, 4.46, 28.59], [0.74, 8.16, 28.44], [0.74, 5.71, 27.29], [2.04, 8.17, 26.11], [4.59, 8.17, 26.11], [3.32, 5.71, 26.11], [0.74, 5.69, 24.89], [3.36, 6.97, 23.68], [3.35, 4.44, 23.72], [0.8, 8.16, 23.75], [0.7, 5.7, 22.36], [2.07, 8.17, 21.36], [4.58, 8.17, 21.48], [3.24, 5.59, 21.3], [0.75, 6.66, 20.02]], "relaxed_positions_A": [[0.97, 0.43, 7.28], [0.97, 2.84, 7.28], [2.38, 4.9, 7.44], [4.58, 1.64, 7.66], [0.55, 4.9, 7.96], [2.76, 1.64, 8.38], [4.2, 6.16, 8.43], [4.2, 3.65, 8.43], [1.62, 6.14, 9.35], [1.62, 3.67, 9.35], [0.14, 1.64, 9.5], [3.16, 4.9, 9.67], [1.98, 1.64, 10.27], [4.97, 4.91, 10.55], [3.5, 0.39, 10.65], [3.5, 2.88, 10.65], [0.93, 0.4, 11.5], [0.93, 2.87, 11.5], [2.42, 4.9, 11.56], [4.54, 1.64, 11.87], [0.6, 4.9, 12.41], [2.71, 1.63, 12.71], [4.21, 6.14, 12.81], [4.21, 3.67, 12.81], [1.64, 6.14, 13.64], [1.64, 3.67, 13.64], [0.14, 1.63, 13.74], [3.17, 4.9, 14.04], [1.96, 1.66, 14.57], [5.0, 4.91, 14.89], [3.48, 0.41, 14.95], [3.49, 2.88, 14.99], [0.94, 0.41, 15.77], [0.93, 2.89, 15.83], [2.45, 4.89, 15.92], [4.53, 1.63, 16.12], [0.64, 4.82, 16.76], [2.73, 1.63, 17.03], [4.29, 6.11, 17.18], [4.2, 3.67, 17.2], [1.67, 6.13, 17.92], [1.71, 3.65, 18.16], [0.21, 1.67, 17.93], [3.18, 4.95, 18.38], [1.96, 1.69, 18.89], [4.91, 4.65, 19.4], [3.37, 0.14, 19.29], [3.68, 2.57, 19.31], [0.97, 6.97, 7.28], [0.97, 9.38, 7.28], [2.38, 11.44, 7.44], [4.58, 8.17, 7.66], [0.55, 11.44, 7.96], [2.76, 8.17, 8.38], [4.2, 12.7, 8.43], [4.2, 10.19, 8.43], [1.62, 12.68, 9.35], [1.62, 10.21, 9.35], [0.14, 8.18, 9.5], [3.16, 11.44, 9.67], [1.98, 8.17, 10.27], [4.97, 11.45, 10.55], [3.5, 6.93, 10.65], [3.5, 9.42, 10.65], [0.93, 6.94, 11.5], [0.93, 9.41, 11.5], [2.42, 11.44, 11.56], [4.54, 8.17, 11.87], [0.6, 11.44, 12.41], [2.71, 8.17, 12.71], [4.21, 12.68, 12.81], [4.21, 10.21, 12.81], [1.64, 12.68, 13.64], [1.64, 10.21, 13.64], [0.14, 8.17, 13.74], [3.17, 11.44, 14.04], [1.98, 8.17, 14.57], [5.0, 11.44, 14.89], [3.5, 6.94, 15.0], [3.5, 9.41, 15.0], [0.95, 6.94, 15.79], [0.95, 9.4, 15.79], [2.45, 11.46, 15.92], [4.56, 8.17, 16.2], [0.64, 11.53, 16.76], [2.74, 8.17, 17.05], [4.2, 12.68, 17.2], [4.29, 10.24, 17.18], [1.71, 12.69, 18.16], [1.67, 10.22, 17.92], [0.16, 8.17, 18.07], [3.18, 11.39, 18.38], [1.98, 8.17, 18.93], [4.91, 11.69, 19.39], [3.49, 6.91, 19.31], [3.49, 9.44, 19.31], [0.97, 13.51, 7.28], [0.97, 15.92, 7.28], [2.38, 17.98, 7.44], [4.58, 14.71, 7.66], [0.55, 17.98, 7.96], [2.76, 14.71, 8.38], [4.2, 19.24, 8.43], [4.2, 16.73, 8.43], [1.62, 19.22, 9.35], [1.62, 16.75, 9.35], [0.14, 14.72, 9.5], [3.16, 17.98, 9.67], [1.98, 14.71, 10.27], [4.97, 17.99, 10.55], [3.5, 13.47, 10.65], [3.5, 15.96, 10.65], [0.93, 13.48, 11.5], [0.93, 15.95, 11.5], [2.42, 17.98, 11.56], [4.54, 14.71, 11.87], [0.6, 17.98, 12.41], [2.71, 14.71, 12.71], [4.21, 19.22, 12.81], [4.21, 16.75, 12.81], [1.64, 19.22, 13.64], [1.64, 16.75, 13.64], [0.14, 14.71, 13.74], [3.17, 17.98, 14.04], [1.96, 14.69, 14.57], [5.0, 17.98, 14.86], [3.49, 13.47, 14.99], [3.48, 15.94, 14.95], [0.93, 13.46, 15.83], [0.94, 15.94, 15.77], [2.42, 17.98, 15.89], [4.53, 14.72, 16.12], [0.58, 17.98, 16.7], [2.73, 14.72, 17.03], [4.2, 19.22, 17.11], [4.2, 16.75, 17.11], [1.56, 19.23, 17.95], [1.56, 16.73, 17.95], [0.21, 14.68, 17.93], [3.11, 17.98, 18.37], [1.96, 14.65, 18.89], [5.06, 17.98, 19.09], [3.68, 13.77, 19.31], [3.36, 16.21, 19.29], [2.03, 3.26, 30.76], [4.58, 3.27, 30.76], [3.31, 0.81, 31.17], [0.74, 0.81, 29.88], [3.3, 2.06, 28.63], [3.3, 19.17, 28.63], [0.73, 3.26, 28.49], [0.74, 0.81, 27.34], [2.03, 3.26, 26.15], [4.58, 3.26, 26.15], [3.31, 0.81, 26.15], [0.71, 0.81, 24.98], [3.36, 2.1, 23.81], [3.31, 19.14, 23.82], [0.82, 3.27, 23.7], [0.58, 0.81, 22.47], [1.63, 3.13, 20.84], [4.53, 3.17, 21.43], [3.11, 0.82, 21.53], [0.52, 0.65, 20.13], [2.03, 17.98, 30.76], [4.58, 17.98, 30.76], [3.31, 15.53, 31.17], [0.74, 15.53, 29.88], [3.3, 16.78, 28.63], [3.3, 14.27, 28.63], [0.73, 17.98, 28.49], [0.74, 15.52, 27.34], [2.03, 17.98, 26.15], [4.58, 17.98, 26.15], [3.31, 15.53, 26.15], [0.71, 15.53, 24.98], [3.31, 16.82, 23.82], [3.36, 14.24, 23.81], [0.75, 17.98, 23.71], [0.58, 15.52, 22.47], [1.84, 17.98, 21.09], [4.47, 17.98, 21.34], [3.11, 15.52, 21.53], [0.52, 15.7, 20.13], [2.03, 13.07, 30.76], [4.58, 13.08, 30.76], [3.31, 10.62, 31.17], [0.74, 10.62, 29.88], [3.3, 11.87, 28.63], [3.3, 9.36, 28.63], [0.73, 13.07, 28.49], [0.74, 10.62, 27.34], [2.03, 13.07, 26.15], [4.58, 13.07, 26.15], [3.31, 10.62, 26.15], [0.72, 10.63, 24.93], [3.38, 11.89, 23.77], [3.37, 9.36, 23.72], [0.82, 13.07, 23.7], [0.7, 10.62, 22.37], [1.64, 13.21, 20.84], [4.53, 13.17, 21.42], [3.24, 10.73, 21.34], [0.77, 9.71, 20.03], [2.03, 8.17, 30.76], [4.58, 8.17, 30.76], [3.31, 5.72, 31.17], [0.74, 5.72, 29.88], [3.3, 6.97, 28.63], [3.3, 4.46, 28.63], [0.73, 8.17, 28.49], [0.74, 5.71, 27.34], [2.03, 8.17, 26.15], [4.58, 8.17, 26.15], [3.31, 5.72, 26.15], [0.72, 5.7, 24.93], [3.37, 6.98, 23.72], [3.38, 4.45, 23.76], [0.81, 8.17, 23.78], [0.7, 5.72, 22.37], [2.09, 8.17, 21.36], [4.58, 8.17, 21.49], [3.23, 5.62, 21.34], [0.76, 6.64, 20.03]], "largest_force_eV_per_A": 0.036}, "notes_on_the_results": {"warnings": ["The crystals have begun to react or mix, and the values include that. These atoms have lost at least half of their shortest bonds to their own crystal, and are bonded to the other: 2 Ni of Ni₃B (from B to V)."]}, "run_times": ["structure search with the learned potential PET-MAD and D3 (224 atoms): 445 s on 16 vCPUs (AMD EPYC).", "r²SCAN+rVV10 relaxation of a slab in our DFT code, 7 runs (80 to 224 atoms): 282 to 3,139 s each on 16 vCPUs (AMD EPYC, Intel Xeon).", "r²SCAN+rVV10 single point of a slab in our DFT code, 3 runs (224 atoms): 439 to 452 s each on 60 vCPUs (Intel Xeon).", "r²SCAN+rVV10 single point of a slab in our DFT code, 4 runs (80 to 144 atoms): 142 to 442 s each on 16 vCPUs (Intel Xeon)."]}